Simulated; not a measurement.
{"material": "amorphous Be₂In₂O₅ on GaN", "family": "amorphous insulators on GaN and silicon carbide", "design": {"channel": "GaN", "host": "In", "guest": "Be", "share": 0.5, "nitrogen": 0}, "what": "one periodic stack of amorphous Be₂In₂O₅ and GaN(0001), with two interfaces", "formula": "Be30Ga120In30H18N120O84", "method": "Quenched from the melt with the learned potential PET-MAD, and partly relaxed in r²SCAN with the channel's inner planes held. The barriers use this stack's line-up, HSE06 edges for the channel, and dielectric-dependent PBE0 edges for the vibrating glass. The channel is two mirrored halves, whose backs are capped with hydrogen and face each other across a gap.", "check_against_measurements": {"summary": "Barriers for holes were compared with 18 photoemission values from three groups, mostly of simple oxides on GaN. A change of insulator within one group's values was 0.63 eV off, against 1.03 eV for predicting no change, but among the metal oxides alone it was hardly better than predicting no change. Barriers for electrons failed the same check (1.6 eV off, no better than no change), and oxynitrides, the interface's own dipole and the other properties are unchecked.", "properties": {"barrier for holes": {"bar": "missed, with an error in a change of 0.63 eV, where 0.5 was allowed and predicting no change gives 1.03", "least_change_taken_as_resolved": "0.65 eV"}}, "failed": {"barrier for electrons": "an error in a change of 1.63 eV, against a bar of 0.50 and 1.60 for predicting no change"}}, "known_limit": "Against 12 measured cases on GaN and SiC, ten of this method's conduction edges were within about 0.8 eV, as often high as low. MgO's was about 3 eV too low, and that of an oxide of Al and Ti 1.5 eV too high. So a change in the barrier for electrons between insulators was no better than predicting none.", "caveats": ["By our own rule, a cell is partly crystallised if its cations' strongest Bragg peak is over half a perfect crystal's. Glassy ones have 0.15 to 0.4 of it, and some lie between.", "The hybrid's gaps of these glasses can miss those of real films by about 2 eV either way. Silica's is 9.9 eV against a measured 8.9 (Afanas'ev and Stesmans, 2000), and MgO's barriers on GaN are 2.3 eV for holes and 0.1 for electrons, against a measured 1.2 and 2.8 (Supardan and colleagues, 2019)."], "quench_ps": 14.1, "partly_crystallised": false, "strongest_bragg_peak_of_the_cations": 0.134, "barriers_ev": {"electrons": -0.322, "holes": 1.082}, "r2scan_gap_at_one_k_point_ev": 2.208, "largest_force_left_ev_angstrom": 0.025, "structure_from_learned_potential": {"lattice_angstrom": [[9.567, 5.524, 0.0], [-9.567, 5.524, 0.0], [0.0, 0.0, 46.17]], "sites_fractional": [["Ga", 0.9979, 0.5011, 0.6042], ["Ga", 0.1716, 0.8297, 0.6092], ["Ga", 0.9971, 0.9973, 0.6101], ["Ga", 0.1645, 0.3287, 0.6077], ["Ga", 0.3424, 0.6652, 0.609], ["Ga", 0.3337, 0.1647, 0.6089], ["Ga", 0.4967, 0.4945, 0.6074], ["Ga", 0.666, 0.8339, 0.6089], ["Ga", 0.5066, 0.006, 0.6052], ["Ga", 0.6662, 0.3362, 0.6066], ["Ga", 0.833, 0.6665, 0.6094], ["Ga", 0.8328, 0.1658, 0.6058], ["N", 0.1733, 0.665, 0.5945], ["N", 0.3336, 0.9989, 0.5944], ["N", 0.1651, 0.1607, 0.595], ["N", 0.3302, 0.4948, 0.5936], ["N", 0.5024, 0.8361, 0.5937], ["N", 0.4966, 0.3287, 0.5931], ["N", 0.6652, 0.6662, 0.5953], ["N", 0.8339, 0.9986, 0.5939], ["N", 0.672, 0.1732, 0.5923], ["N", 0.8313, 0.5031, 0.5924], ["N", 0.0033, 0.833, 0.596], ["N", 0.9997, 0.3324, 0.5934], ["Ga", 0.1688, 0.6673, 0.5518], ["Ga", 0.3327, 0.0001, 0.5518], ["Ga", 0.1664, 0.1654, 0.5522], ["Ga", 0.3329, 0.4994, 0.5516], ["Ga", 0.5004, 0.8332, 0.5515], ["Ga", 0.4992, 0.3324, 0.5513], ["Ga", 0.6668, 0.6667, 0.5523], ["Ga", 0.8337, 0.9993, 0.5517], ["Ga", 0.6677, 0.1681, 0.5506], ["Ga", 0.8322, 0.5006, 0.5509], ["Ga", 0.0005, 0.8333, 0.5527], ["Ga", 0.0003, 0.333, 0.5511], ["N", 0.0, 0.5, 0.5376], ["N", 0.1667, 0.8333, 0.5376], ["N", 0.0, 0.0, 0.5376], ["N", 0.1667, 0.3333, 0.5376], ["N", 0.3333, 0.6667, 0.5376], ["N", 0.3333, 0.1667, 0.5376], ["N", 0.5, 0.5, 0.5376], ["N", 0.6667, 0.8333, 0.5376], ["N", 0.5, 0.0, 0.5376], ["N", 0.6667, 0.3333, 0.5376], ["N", 0.8333, 0.6667, 0.5376], ["N", 0.8333, 0.1667, 0.5376], ["Ga", 0.0, 0.5, 0.4952], ["Ga", 0.1667, 0.8333, 0.4952], ["Ga", 0.0, 0.0, 0.4952], ["Ga", 0.1667, 0.3333, 0.4952], ["Ga", 0.3333, 0.6667, 0.4952], ["Ga", 0.3333, 0.1667, 0.4952], ["Ga", 0.5, 0.5, 0.4952], ["Ga", 0.6667, 0.8333, 0.4952], ["Ga", 0.5, 0.0, 0.4952], ["Ga", 0.6667, 0.3333, 0.4952], ["Ga", 0.8333, 0.6667, 0.4952], ["Ga", 0.8333, 0.1667, 0.4952], ["N", 0.1667, 0.6667, 0.4813], ["N", 0.3333, 1.0, 0.4813], ["N", 0.1667, 0.1667, 0.4813], ["N", 0.3333, 0.5, 0.4813], ["N", 0.5, 0.8333, 0.4813], ["N", 0.5, 0.3333, 0.4813], ["N", 0.6667, 0.6667, 0.4813], ["N", 0.8333, 1.0, 0.4813], ["N", 0.6667, 0.1667, 0.4813], ["N", 0.8333, 0.5, 0.4813], ["N", 0.0, 0.8333, 0.4813], ["N", 1.0, 0.3333, 0.4813], ["Ga", 0.1667, 0.6667, 0.4389], ["Ga", 0.3333, 1.0, 0.4389], ["Ga", 0.1667, 0.1667, 0.4389], ["Ga", 0.3333, 0.5, 0.4389], ["Ga", 0.5, 0.8333, 0.4389], ["Ga", 0.5, 0.3333, 0.4389], ["Ga", 0.6667, 0.6667, 0.4389], ["Ga", 0.8333, 1.0, 0.4389], ["Ga", 0.6667, 0.1667, 0.4389], ["Ga", 0.8333, 0.5, 0.4389], ["Ga", 0.0, 0.8333, 0.4389], ["Ga", 1.0, 0.3333, 0.4389], ["N", 0.0, 0.5, 0.4251], ["N", 0.1667, 0.8333, 0.4251], ["N", 0.0, 0.0, 0.4251], ["N", 0.1667, 0.3333, 0.4251], ["N", 0.3333, 0.6667, 0.4251], ["N", 0.3333, 0.1667, 0.4251], ["N", 0.5, 0.5, 0.4251], ["N", 0.6667, 0.8333, 0.4251], ["N", 0.5, 0.0, 0.4251], ["N", 0.6667, 0.3333, 0.4251], ["N", 0.8333, 0.6667, 0.4251], ["N", 0.8333, 0.1667, 0.4251], ["Ga", 0.0, 0.5, 0.3827], ["Ga", 0.1667, 0.8333, 0.3827], ["Ga", 0.0, 0.0, 0.3827], ["Ga", 0.1667, 0.3333, 0.3827], ["Ga", 0.3333, 0.6667, 0.3827], ["Ga", 0.3333, 0.1667, 0.3827], ["Ga", 0.5, 0.5, 0.3827], ["Ga", 0.6667, 0.8333, 0.3827], ["Ga", 0.5, 0.0, 0.3827], ["Ga", 0.6667, 0.3333, 0.3827], ["Ga", 0.8333, 0.6667, 0.3827], ["Ga", 0.8333, 0.1667, 0.3827], ["N", 0.1667, 0.6667, 0.3688], ["N", 0.3333, 1.0, 0.3688], ["N", 0.1667, 0.1667, 0.3688], ["N", 0.3333, 0.5, 0.3688], ["N", 0.5, 0.8333, 0.3688], ["N", 0.5, 0.3333, 0.3688], ["N", 0.6667, 0.6667, 0.3688], ["N", 0.8333, 1.0, 0.3688], ["N", 0.6667, 0.1667, 0.3688], ["N", 0.8333, 0.5, 0.3688], ["N", 0.0, 0.8333, 0.3688], ["N", 1.0, 0.3333, 0.3688], ["H", 0.3333, 1.0, 0.3467], ["H", 0.1667, 0.1667, 0.3467], ["H", 0.3333, 0.5, 0.3467], ["H", 0.5, 0.8333, 0.3467], ["H", 0.6667, 0.6667, 0.3467], ["H", 0.6667, 0.1667, 0.3467], ["H", 0.8333, 0.5, 0.3467], ["H", 0.0, 0.8333, 0.3467], ["H", 1.0, 0.3333, 0.3467], ["Ga", 0.9988, 0.4953, 0.999], ["Ga", 0.1635, 0.828, 0.9988], ["Ga", 0.0013, 0.9976, 0.0009], ["Ga", 0.1653, 0.3283, 0.0], ["Ga", 0.3336, 0.6621, 0.9999], ["Ga", 0.3324, 0.1616, 0.0005], ["Ga", 0.5004, 0.4948, 0.9997], ["Ga", 0.6659, 0.8282, 0.9985], ["Ga", 0.5004, 0.9958, 0.0005], ["Ga", 0.6669, 0.3286, 0.9998], ["Ga", 0.8334, 0.665, 0.0002], ["Ga", 0.8307, 0.1643, 0.0025], ["N", 0.1659, 0.6627, 0.0131], ["N", 0.331, 0.9931, 0.0133], ["N", 0.1675, 0.1644, 0.0147], ["N", 0.3332, 0.4952, 0.0135], ["N", 0.5, 0.8279, 0.0138], ["N", 0.4999, 0.3284, 0.0137], ["N", 0.6657, 0.6624, 0.0136], ["N", 0.8322, 0.9954, 0.0135], ["N", 0.6645, 0.1637, 0.0152], ["N", 0.833, 0.4972, 0.0133], ["N", 0.9999, 0.8309, 0.0142], ["N", 0.0, 0.3311, 0.0142], ["Ga", 0.1666, 0.6663, 0.0556], ["Ga", 0.3328, 0.9987, 0.0558], ["Ga", 0.167, 0.1667, 0.0564], ["Ga", 0.3333, 0.4993, 0.0559], ["Ga", 0.5002, 0.8324, 0.0559], ["Ga", 0.5001, 0.3328, 0.056], ["Ga", 0.6666, 0.6663, 0.0558], ["Ga", 0.833, 0.9986, 0.056], ["Ga", 0.666, 0.1665, 0.0567], ["Ga", 0.8334, 0.4995, 0.0558], ["Ga", 0.0004, 0.833, 0.0562], ["Ga", 0.0004, 0.3337, 0.0563], ["N", 0.0, 0.5, 0.0701], ["N", 0.1667, 0.8333, 0.0701], ["N", 0.0, 0.0, 0.0701], ["N", 0.1667, 0.3333, 0.0701], ["N", 0.3333, 0.6667, 0.0701], ["N", 0.3333, 0.1667, 0.0701], ["N", 0.5, 0.5, 0.0701], ["N", 0.6667, 0.8333, 0.0701], ["N", 0.5, 0.0, 0.0701], ["N", 0.6667, 0.3333, 0.0701], ["N", 0.8333, 0.6667, 0.0701], ["N", 0.8333, 0.1667, 0.0701], ["Ga", 0.0, 0.5, 0.1125], ["Ga", 0.1667, 0.8333, 0.1125], ["Ga", 0.0, 0.0, 0.1125], ["Ga", 0.1667, 0.3333, 0.1125], ["Ga", 0.3333, 0.6667, 0.1125], ["Ga", 0.3333, 0.1667, 0.1125], ["Ga", 0.5, 0.5, 0.1125], ["Ga", 0.6667, 0.8333, 0.1125], ["Ga", 0.5, 0.0, 0.1125], ["Ga", 0.6667, 0.3333, 0.1125], ["Ga", 0.8333, 0.6667, 0.1125], ["Ga", 0.8333, 0.1667, 0.1125], ["N", 0.1667, 0.6667, 0.1264], ["N", 0.3333, 1.0, 0.1264], ["N", 0.1667, 0.1667, 0.1264], ["N", 0.3333, 0.5, 0.1264], ["N", 0.5, 0.8333, 0.1264], ["N", 0.5, 0.3333, 0.1264], ["N", 0.6667, 0.6667, 0.1264], ["N", 0.8333, 1.0, 0.1264], ["N", 0.6667, 0.1667, 0.1264], ["N", 0.8333, 0.5, 0.1264], ["N", 0.0, 0.8333, 0.1264], ["N", 1.0, 0.3333, 0.1264], ["Ga", 0.1667, 0.6667, 0.1688], ["Ga", 0.3333, 1.0, 0.1688], ["Ga", 0.1667, 0.1667, 0.1688], ["Ga", 0.3333, 0.5, 0.1688], ["Ga", 0.5, 0.8333, 0.1688], ["Ga", 0.5, 0.3333, 0.1688], ["Ga", 0.6667, 0.6667, 0.1688], ["Ga", 0.8333, 1.0, 0.1688], ["Ga", 0.6667, 0.1667, 0.1688], ["Ga", 0.8333, 0.5, 0.1688], ["Ga", 0.0, 0.8333, 0.1688], ["Ga", 1.0, 0.3333, 0.1688], ["N", 0.0, 0.5, 0.1826], ["N", 0.1667, 0.8333, 0.1826], ["N", 0.0, 0.0, 0.1826], ["N", 0.1667, 0.3333, 0.1826], ["N", 0.3333, 0.6667, 0.1826], ["N", 0.3333, 0.1667, 0.1826], ["N", 0.5, 0.5, 0.1826], ["N", 0.6667, 0.8333, 0.1826], ["N", 0.5, 0.0, 0.1826], ["N", 0.6667, 0.3333, 0.1826], ["N", 0.8333, 0.6667, 0.1826], ["N", 0.8333, 0.1667, 0.1826], ["Ga", 0.0, 0.5, 0.225], ["Ga", 0.1667, 0.8333, 0.225], ["Ga", 0.0, 0.0, 0.225], ["Ga", 0.1667, 0.3333, 0.225], ["Ga", 0.3333, 0.6667, 0.225], ["Ga", 0.3333, 0.1667, 0.225], ["Ga", 0.5, 0.5, 0.225], ["Ga", 0.6667, 0.8333, 0.225], ["Ga", 0.5, 0.0, 0.225], ["Ga", 0.6667, 0.3333, 0.225], ["Ga", 0.8333, 0.6667, 0.225], ["Ga", 0.8333, 0.1667, 0.225], ["N", 0.1667, 0.6667, 0.2389], ["N", 0.3333, 1.0, 0.2389], ["N", 0.1667, 0.1667, 0.2389], ["N", 0.3333, 0.5, 0.2389], ["N", 0.5, 0.8333, 0.2389], ["N", 0.5, 0.3333, 0.2389], ["N", 0.6667, 0.6667, 0.2389], ["N", 0.8333, 1.0, 0.2389], ["N", 0.6667, 0.1667, 0.2389], ["N", 0.8333, 0.5, 0.2389], ["N", 0.0, 0.8333, 0.2389], ["N", 1.0, 0.3333, 0.2389], ["H", 0.3333, 1.0, 0.261], ["H", 0.1667, 0.1667, 0.261], ["H", 0.3333, 0.5, 0.261], ["H", 0.5, 0.8333, 0.261], ["H", 0.6667, 0.6667, 0.261], ["H", 0.6667, 0.1667, 0.261], ["H", 0.8333, 0.5, 0.261], ["H", 0.0, 0.8333, 0.261], ["H", 1.0, 0.3333, 0.261], ["O", 0.2152, 0.7465, 0.7215], ["Be", 0.6748, 0.1388, 0.6614], ["In", 0.1347, 0.2546, 0.8151], ["Be", 0.5846, 0.1731, 0.7673], ["O", 0.2252, 0.3754, 0.8551], ["O", 0.9566, 0.2872, 0.8362], ["O", 0.7032, 0.3238, 0.7563], ["O", 0.4109, 0.75, 0.8578], ["Be", 0.8785, 0.0709, 0.7772], ["Be", 0.8196, 0.0093, 0.6603], ["O", 0.959, 0.4922, 0.6433], ["O", 0.8497, 0.5751, 0.8641], ["O", 0.5202, 0.0539, 0.7451], ["O", 0.2441, 0.3403, 0.7739], ["In", 0.1657, 0.6452, 0.9331], ["Be", 0.6032, 0.6621, 0.7234], ["O", 0.555, 0.5613, 0.847], ["O", 0.5223, 0.6527, 0.6902], ["O", 0.156, 0.3196, 0.9599], ["In", 0.8721, 0.8193, 0.6816], ["O", 0.6174, 0.7212, 0.7974], ["O", 0.6637, 0.3135, 0.9597], ["In", 0.9173, 0.3364, 0.7517], ["O", 0.674, 0.1663, 0.6939], ["In", 0.4379, 0.369, 0.7715], ["In", 0.735, 0.1788, 0.8262], ["Be", 0.8987, 0.676, 0.8903], ["O", 0.0173, 0.1706, 0.898], ["O", 0.3326, 0.651, 0.9595], ["Be", 0.5987, 0.5936, 0.8151], ["O", 0.7003, 0.8898, 0.8465], ["O", 0.6024, 0.0658, 0.8621], ["Be", 0.1708, 0.4195, 0.7094], ["O", 0.0909, 0.5743, 0.8267], ["In", 0.3687, 0.6879, 0.7135], ["O", 0.1707, 0.5333, 0.6847], ["Be", 0.3988, 0.0745, 0.7341], ["O", 0.347, 0.6177, 0.7849], ["O", 0.8389, 0.7755, 0.8961], ["O", 0.6647, 0.8156, 0.9585], ["O", 0.8202, 0.1648, 0.9625], ["In", 0.9147, 0.7033, 0.7454], ["O", 0.5455, 0.1487, 0.7999], ["O", 0.3211, 0.1473, 0.9603], ["In", 0.3739, 0.9753, 0.6712], ["O", 0.0012, 0.8332, 0.8355], ["Be", 0.5078, 0.3409, 0.6591], ["In", 0.3242, 0.9833, 0.9078], ["O", 0.5395, 0.0565, 0.6437], ["In", 0.6872, 0.6703, 0.932], ["O", 0.5281, 0.1667, 0.9036], ["Be", 0.1679, 0.8672, 0.7213], ["O", 0.5484, 0.7678, 0.7421], ["O", 0.6849, 0.8656, 0.6489], ["O", 0.4865, 0.8696, 0.6878], ["O", 0.3735, 0.182, 0.75], ["Be", 0.556, 0.8955, 0.8508], ["In", 0.4952, 0.3019, 0.9353], ["Be", 0.9873, 0.7338, 0.9452], ["O", 0.5221, 0.8993, 0.8141], ["O", 0.1717, 0.0321, 0.9144], ["O", 0.9663, 0.9959, 0.6509], ["O", 0.0603, 0.393, 0.7856], ["Be", 0.6744, 0.0859, 0.9477], ["In", 0.1905, 0.1879, 0.6754], ["O", 0.4157, 0.6671, 0.6453], ["In", 0.302, 0.7156, 0.8188], ["Be", 0.5048, 0.7052, 0.7749], ["Be", 0.5384, 0.7851, 0.6663], ["Be", 0.1299, 0.6066, 0.7372], ["Be", 0.8075, 0.495, 0.6575], ["O", 0.3464, 0.1718, 0.6502], ["O", 0.2878, 0.3783, 0.6999], ["O", 0.8159, 0.0027, 0.6946], ["Be", 0.4352, 0.4123, 0.71], ["O", 0.8287, 0.3883, 0.8071], ["O", 0.5146, 0.5056, 0.7364], ["O", 0.8488, 0.1129, 0.7458], ["O", 0.9817, 0.6545, 0.9157], ["O", 0.1358, 0.8115, 0.9587], ["O", 0.0805, 0.088, 0.8472], ["Be", 0.1712, 0.0537, 0.9471], ["O", 0.5017, 0.4831, 0.9594], ["O", 0.8346, 0.6086, 0.7848], ["O", 0.3324, 0.8103, 0.9125], ["O", 0.6596, 0.3623, 0.6464], ["O", 0.1068, 0.8871, 0.7514], ["O", 0.9976, 0.4951, 0.9588], ["Be", 0.4984, 0.1415, 0.8676], ["Be", 0.4536, 0.9851, 0.8046], ["Be", 0.4407, 0.5583, 0.663], ["O", 0.0192, 0.0829, 0.7849], ["O", 0.2032, 0.8183, 0.6486], ["O", 0.8527, 0.4811, 0.6893], ["Be", 0.7432, 0.4425, 0.7875], ["O", 0.2054, 0.5159, 0.7383], ["O", 0.0683, 0.0926, 0.7123], ["In", 0.3258, 0.4721, 0.9361], ["O", 0.1267, 0.2962, 0.6467], ["In", 0.8842, 0.9076, 0.8597], ["O", 0.674, 0.0305, 0.9169], ["O", 0.0298, 0.7915, 0.7], ["In", 0.9419, 0.6335, 0.8236], ["O", 0.8446, 0.6768, 0.9601], ["O", 0.5936, 0.4283, 0.8017], ["O", 0.7659, 0.7201, 0.7198], ["O", 0.4726, 0.4564, 0.6466], ["O", 0.8166, 0.155, 0.6476], ["O", 0.9781, 0.5449, 0.7434], ["In", 0.8282, 0.43, 0.9301], ["O", 0.5004, 0.6489, 0.9115], ["O", 0.0268, 0.0156, 0.961], ["In", 0.2027, 0.9994, 0.8273], ["In", 0.9863, 0.3468, 0.6673], ["In", 0.3921, 0.5655, 0.8716], ["O", 0.7682, 0.0407, 0.7993], ["In", 0.2124, 0.1904, 0.8824], ["O", 0.6738, 0.4805, 0.9135], ["Be", 0.2212, 0.4726, 0.7714], ["O", 0.2939, 0.8972, 0.8069], ["O", 0.5285, 0.9968, 0.9616], ["O", 0.8236, 0.2967, 0.8973], ["Be", 0.6723, 0.1378, 0.8952], ["In", 0.0253, 0.3472, 0.8786], ["O", 0.0039, 0.2929, 0.7097], ["O", 0.3284, 0.0577, 0.8654], ["In", 0.0715, 0.6526, 0.6785], ["O", 0.3757, 0.3522, 0.9051], ["Be", 0.9395, 0.1217, 0.7149], ["Be", 0.6644, 0.8848, 0.8121], ["In", 0.1541, 0.0963, 0.7528], ["In", 0.5112, 0.8304, 0.9326], ["In", 0.9723, 0.1509, 0.9404], ["Be", 0.9913, 0.4193, 0.8137], ["O", 0.1886, 0.5007, 0.905], ["O", 0.8391, 0.6544, 0.6496], ["O", 0.5649, 0.2747, 0.8483], ["O", 0.3329, 0.2077, 0.812], ["Be", 0.4971, 0.262, 0.8178], ["O", 0.2993, 0.0072, 0.7084], ["In", 0.6364, 0.4574, 0.8692], ["In", 0.646, 0.989, 0.7215], ["In", 0.6765, 0.3425, 0.7107], ["O", 0.5065, 0.3416, 0.6934]]}, "structure_after_r2scan": {"lattice_angstrom": [[9.567, 5.524, 0.0], [-9.567, 5.524, 0.0], [0.0, 0.0, 46.17]], "sites_fractional": [["Ga", 0.9966, 0.5036, 0.6047], ["Ga", 0.1707, 0.832, 0.6093], ["Ga", 0.996, 0.9995, 0.6102], ["Ga", 0.1642, 0.331, 0.6077], ["Ga", 0.3419, 0.6681, 0.6087], ["Ga", 0.3324, 0.1667, 0.6089], ["Ga", 0.496, 0.4968, 0.6072], ["Ga", 0.6652, 0.8367, 0.6087], ["Ga", 0.5058, 0.0086, 0.6052], ["Ga", 0.6652, 0.3387, 0.6068], ["Ga", 0.832, 0.6696, 0.6091], ["Ga", 0.8319, 0.168, 0.6057], ["N", 0.1719, 0.667, 0.5946], ["N", 0.3329, 0.0011, 0.5944], ["N", 0.1642, 0.163, 0.595], ["N", 0.3298, 0.4973, 0.5936], ["N", 0.502, 0.839, 0.5935], ["N", 0.4958, 0.3308, 0.5931], ["N", 0.6642, 0.6686, 0.5951], ["N", 0.8334, 0.0012, 0.5938], ["N", 0.6715, 0.1759, 0.5923], ["N", 0.8305, 0.5054, 0.5924], ["N", 0.0028, 0.8356, 0.5959], ["N", 0.9992, 0.3352, 0.5936], ["Ga", 0.1685, 0.6675, 0.5519], ["Ga", 0.3326, 0.0003, 0.5518], ["Ga", 0.1663, 0.1656, 0.5522], ["Ga", 0.3326, 0.4996, 0.5516], ["Ga", 0.5005, 0.8337, 0.5515], ["Ga", 0.4991, 0.3326, 0.5513], ["Ga", 0.6666, 0.667, 0.5522], ["Ga", 0.8336, 0.9996, 0.5516], ["Ga", 0.6677, 0.1685, 0.5506], ["Ga", 0.8322, 0.5008, 0.5509], ["Ga", 0.0004, 0.8338, 0.5527], ["Ga", 0.0003, 0.3334, 0.5512], ["N", 0.0, 0.5, 0.5376], ["N", 0.1667, 0.8333, 0.5376], ["N", 0.0, 0.0, 0.5376], ["N", 0.1667, 0.3333, 0.5376], ["N", 0.3333, 0.6667, 0.5376], ["N", 0.3333, 0.1667, 0.5376], ["N", 0.5, 0.5, 0.5376], ["N", 0.6667, 0.8333, 0.5376], ["N", 0.5, 0.0, 0.5376], ["N", 0.6667, 0.3333, 0.5376], ["N", 0.8333, 0.6667, 0.5376], ["N", 0.8333, 0.1667, 0.5376], ["Ga", 0.0, 0.5, 0.4952], ["Ga", 0.1667, 0.8333, 0.4952], ["Ga", 0.0, 0.0, 0.4952], ["Ga", 0.1667, 0.3333, 0.4952], ["Ga", 0.3333, 0.6667, 0.4952], ["Ga", 0.3333, 0.1667, 0.4952], ["Ga", 0.5, 0.5, 0.4952], ["Ga", 0.6667, 0.8333, 0.4952], ["Ga", 0.5, 0.0, 0.4952], ["Ga", 0.6667, 0.3333, 0.4952], ["Ga", 0.8333, 0.6667, 0.4952], ["Ga", 0.8333, 0.1667, 0.4952], ["N", 0.1667, 0.6667, 0.4813], ["N", 0.3333, 1.0, 0.4813], ["N", 0.1667, 0.1667, 0.4813], ["N", 0.3333, 0.5, 0.4813], ["N", 0.5, 0.8333, 0.4813], ["N", 0.5, 0.3333, 0.4813], ["N", 0.6667, 0.6667, 0.4813], ["N", 0.8333, 1.0, 0.4813], ["N", 0.6667, 0.1667, 0.4813], ["N", 0.8333, 0.5, 0.4813], ["N", 0.0, 0.8333, 0.4813], ["N", 1.0, 0.3333, 0.4813], ["Ga", 0.1667, 0.6667, 0.4389], ["Ga", 0.3333, 1.0, 0.4389], ["Ga", 0.1667, 0.1667, 0.4389], ["Ga", 0.3333, 0.5, 0.4389], ["Ga", 0.5, 0.8333, 0.4389], ["Ga", 0.5, 0.3333, 0.4389], ["Ga", 0.6667, 0.6667, 0.4389], ["Ga", 0.8333, 1.0, 0.4389], ["Ga", 0.6667, 0.1667, 0.4389], ["Ga", 0.8333, 0.5, 0.4389], ["Ga", 0.0, 0.8333, 0.4389], ["Ga", 1.0, 0.3333, 0.4389], ["N", 0.0, 0.5, 0.4251], ["N", 0.1667, 0.8333, 0.4251], ["N", 0.0, 0.0, 0.4251], ["N", 0.1667, 0.3333, 0.4251], ["N", 0.3333, 0.6667, 0.4251], ["N", 0.3333, 0.1667, 0.4251], ["N", 0.5, 0.5, 0.4251], ["N", 0.6667, 0.8333, 0.4251], ["N", 0.5, 0.0, 0.4251], ["N", 0.6667, 0.3333, 0.4251], ["N", 0.8333, 0.6667, 0.4251], ["N", 0.8333, 0.1667, 0.4251], ["Ga", 0.0, 0.5, 0.3827], ["Ga", 0.1667, 0.8333, 0.3827], ["Ga", 0.0, 0.0, 0.3827], ["Ga", 0.1667, 0.3333, 0.3827], ["Ga", 0.3333, 0.6667, 0.3827], ["Ga", 0.3333, 0.1667, 0.3827], ["Ga", 0.5, 0.5, 0.3827], ["Ga", 0.6667, 0.8333, 0.3827], ["Ga", 0.5, 0.0, 0.3827], ["Ga", 0.6667, 0.3333, 0.3827], ["Ga", 0.8333, 0.6667, 0.3827], ["Ga", 0.8333, 0.1667, 0.3827], ["N", 0.1667, 0.6667, 0.3688], ["N", 0.3333, 1.0, 0.3688], ["N", 0.1667, 0.1667, 0.3688], ["N", 0.3333, 0.5, 0.3688], ["N", 0.5, 0.8333, 0.3688], ["N", 0.5, 0.3333, 0.3688], ["N", 0.6667, 0.6667, 0.3688], ["N", 0.8333, 1.0, 0.3688], ["N", 0.6667, 0.1667, 0.3688], ["N", 0.8333, 0.5, 0.3688], ["N", 0.0, 0.8333, 0.3688], ["N", 1.0, 0.3333, 0.3688], ["H", 0.3333, 1.0, 0.3467], ["H", 0.1667, 0.1667, 0.3467], ["H", 0.3333, 0.5, 0.3467], ["H", 0.5, 0.8333, 0.3467], ["H", 0.6667, 0.6667, 0.3467], ["H", 0.6667, 0.1667, 0.3467], ["H", 0.8333, 0.5, 0.3467], ["H", 0.0, 0.8333, 0.3467], ["H", 1.0, 0.3333, 0.3467], ["Ga", 0.9993, 0.4974, 0.9989], ["Ga", 0.164, 0.8304, 0.9991], ["Ga", 0.0021, 0.0003, 0.0007], ["Ga", 0.1665, 0.331, 1.0], ["Ga", 0.3342, 0.6648, 1.0], ["Ga", 0.3333, 0.164, 0.0004], ["Ga", 0.501, 0.4973, 0.9997], ["Ga", 0.6664, 0.8304, 0.9985], ["Ga", 0.5016, 0.9984, 0.0005], ["Ga", 0.6678, 0.3313, 0.9998], ["Ga", 0.8339, 0.6674, 0.0002], ["Ga", 0.8314, 0.1664, 0.0024], ["N", 0.1665, 0.6647, 0.0131], ["N", 0.3321, 0.9957, 0.0133], ["N", 0.1686, 0.1668, 0.0146], ["N", 0.3341, 0.4978, 0.0134], ["N", 0.5008, 0.8303, 0.0138], ["N", 0.5006, 0.3307, 0.0136], ["N", 0.6664, 0.6647, 0.0136], ["N", 0.833, 0.9975, 0.0135], ["N", 0.6656, 0.1664, 0.0151], ["N", 0.834, 0.4997, 0.0133], ["N", 0.0004, 0.8334, 0.0142], ["N", 0.0009, 0.3332, 0.014], ["Ga", 0.1666, 0.6665, 0.0556], ["Ga", 0.333, 0.9991, 0.0558], ["Ga", 0.1671, 0.167, 0.0564], ["Ga", 0.3335, 0.4997, 0.0559], ["Ga", 0.5004, 0.8328, 0.0559], ["Ga", 0.5002, 0.333, 0.0559], ["Ga", 0.6666, 0.6666, 0.0559], ["Ga", 0.833, 0.9989, 0.056], ["Ga", 0.6662, 0.1669, 0.0567], ["Ga", 0.8335, 0.4999, 0.0558], ["Ga", 0.0003, 0.8334, 0.0562], ["Ga", 0.0007, 0.334, 0.0562], ["N", 0.0, 0.5, 0.0701], ["N", 0.1667, 0.8333, 0.0701], ["N", 0.0, 0.0, 0.0701], ["N", 0.1667, 0.3333, 0.0701], ["N", 0.3333, 0.6667, 0.0701], ["N", 0.3333, 0.1667, 0.0701], ["N", 0.5, 0.5, 0.0701], ["N", 0.6667, 0.8333, 0.0701], ["N", 0.5, 0.0, 0.0701], ["N", 0.6667, 0.3333, 0.0701], ["N", 0.8333, 0.6667, 0.0701], ["N", 0.8333, 0.1667, 0.0701], ["Ga", 0.0, 0.5, 0.1125], ["Ga", 0.1667, 0.8333, 0.1125], ["Ga", 0.0, 0.0, 0.1125], ["Ga", 0.1667, 0.3333, 0.1125], ["Ga", 0.3333, 0.6667, 0.1125], ["Ga", 0.3333, 0.1667, 0.1125], ["Ga", 0.5, 0.5, 0.1125], ["Ga", 0.6667, 0.8333, 0.1125], ["Ga", 0.5, 0.0, 0.1125], ["Ga", 0.6667, 0.3333, 0.1125], ["Ga", 0.8333, 0.6667, 0.1125], ["Ga", 0.8333, 0.1667, 0.1125], ["N", 0.1667, 0.6667, 0.1264], ["N", 0.3333, 1.0, 0.1264], ["N", 0.1667, 0.1667, 0.1264], ["N", 0.3333, 0.5, 0.1264], ["N", 0.5, 0.8333, 0.1264], ["N", 0.5, 0.3333, 0.1264], ["N", 0.6667, 0.6667, 0.1264], ["N", 0.8333, 1.0, 0.1264], ["N", 0.6667, 0.1667, 0.1264], ["N", 0.8333, 0.5, 0.1264], ["N", 0.0, 0.8333, 0.1264], ["N", 1.0, 0.3333, 0.1264], ["Ga", 0.1667, 0.6667, 0.1688], ["Ga", 0.3333, 1.0, 0.1688], ["Ga", 0.1667, 0.1667, 0.1688], ["Ga", 0.3333, 0.5, 0.1688], ["Ga", 0.5, 0.8333, 0.1688], ["Ga", 0.5, 0.3333, 0.1688], ["Ga", 0.6667, 0.6667, 0.1688], ["Ga", 0.8333, 1.0, 0.1688], ["Ga", 0.6667, 0.1667, 0.1688], ["Ga", 0.8333, 0.5, 0.1688], ["Ga", 0.0, 0.8333, 0.1688], ["Ga", 1.0, 0.3333, 0.1688], ["N", 0.0, 0.5, 0.1826], ["N", 0.1667, 0.8333, 0.1826], ["N", 0.0, 0.0, 0.1826], ["N", 0.1667, 0.3333, 0.1826], ["N", 0.3333, 0.6667, 0.1826], ["N", 0.3333, 0.1667, 0.1826], ["N", 0.5, 0.5, 0.1826], ["N", 0.6667, 0.8333, 0.1826], ["N", 0.5, 0.0, 0.1826], ["N", 0.6667, 0.3333, 0.1826], ["N", 0.8333, 0.6667, 0.1826], ["N", 0.8333, 0.1667, 0.1826], ["Ga", 0.0, 0.5, 0.225], ["Ga", 0.1667, 0.8333, 0.225], ["Ga", 0.0, 0.0, 0.225], ["Ga", 0.1667, 0.3333, 0.225], ["Ga", 0.3333, 0.6667, 0.225], ["Ga", 0.3333, 0.1667, 0.225], ["Ga", 0.5, 0.5, 0.225], ["Ga", 0.6667, 0.8333, 0.225], ["Ga", 0.5, 0.0, 0.225], ["Ga", 0.6667, 0.3333, 0.225], ["Ga", 0.8333, 0.6667, 0.225], ["Ga", 0.8333, 0.1667, 0.225], ["N", 0.1667, 0.6667, 0.2389], ["N", 0.3333, 1.0, 0.2389], ["N", 0.1667, 0.1667, 0.2389], ["N", 0.3333, 0.5, 0.2389], ["N", 0.5, 0.8333, 0.2389], ["N", 0.5, 0.3333, 0.2389], ["N", 0.6667, 0.6667, 0.2389], ["N", 0.8333, 1.0, 0.2389], ["N", 0.6667, 0.1667, 0.2389], ["N", 0.8333, 0.5, 0.2389], ["N", 0.0, 0.8333, 0.2389], ["N", 1.0, 0.3333, 0.2389], ["H", 0.3333, 1.0, 0.261], ["H", 0.1667, 0.1667, 0.261], ["H", 0.3333, 0.5, 0.261], ["H", 0.5, 0.8333, 0.261], ["H", 0.6667, 0.6667, 0.261], ["H", 0.6667, 0.1667, 0.261], ["H", 0.8333, 0.5, 0.261], ["H", 0.0, 0.8333, 0.261], ["H", 1.0, 0.3333, 0.261], ["O", 0.2147, 0.7543, 0.7212], ["Be", 0.6739, 0.1444, 0.6612], ["In", 0.1283, 0.2662, 0.8149], ["Be", 0.588, 0.1844, 0.767], ["O", 0.2272, 0.3876, 0.8549], ["O", 0.9575, 0.3003, 0.8362], ["O", 0.7054, 0.3343, 0.7562], ["O", 0.4128, 0.7616, 0.8578], ["Be", 0.8758, 0.0791, 0.7768], ["Be", 0.8182, 0.0142, 0.6601], ["O", 0.9559, 0.4951, 0.6439], ["O", 0.8536, 0.5868, 0.8641], ["O", 0.5196, 0.0659, 0.7446], ["O", 0.2428, 0.3524, 0.7751], ["In", 0.1662, 0.6537, 0.9333], ["Be", 0.6007, 0.6685, 0.7235], ["O", 0.5582, 0.5724, 0.8466], ["O", 0.5206, 0.6579, 0.69], ["O", 0.1587, 0.3254, 0.9598], ["In", 0.868, 0.8229, 0.6814], ["O", 0.6164, 0.7322, 0.7972], ["O", 0.6649, 0.321, 0.9597], ["In", 0.9173, 0.3448, 0.751], ["O", 0.6726, 0.1745, 0.6934], ["In", 0.4338, 0.3755, 0.7721], ["In", 0.7361, 0.1927, 0.8262], ["Be", 0.9034, 0.6889, 0.8901], ["O", 0.0195, 0.1803, 0.8976], ["O", 0.3337, 0.6578, 0.9595], ["Be", 0.601, 0.6039, 0.8144], ["O", 0.7017, 0.9005, 0.8464], ["O", 0.6037, 0.0762, 0.862], ["Be", 0.1689, 0.4245, 0.7098], ["O", 0.0923, 0.5863, 0.8268], ["In", 0.3663, 0.6931, 0.7127], ["O", 0.1692, 0.5379, 0.6847], ["Be", 0.3959, 0.084, 0.734], ["O", 0.3455, 0.6288, 0.7848], ["O", 0.8418, 0.787, 0.896], ["O", 0.6634, 0.8193, 0.9585], ["O", 0.8217, 0.1687, 0.9624], ["In", 0.9131, 0.7097, 0.7448], ["O", 0.5488, 0.1601, 0.7996], ["O", 0.3231, 0.1529, 0.9601], ["In", 0.3717, 0.9831, 0.6708], ["O", 0.0063, 0.8467, 0.8367], ["Be", 0.5081, 0.3481, 0.6592], ["In", 0.3251, 0.9927, 0.9071], ["O", 0.5384, 0.0609, 0.6435], ["In", 0.6891, 0.6784, 0.9316], ["O", 0.5302, 0.1756, 0.9034], ["Be", 0.1666, 0.8742, 0.7209], ["O", 0.5453, 0.775, 0.7417], ["O", 0.6831, 0.8709, 0.6486], ["O", 0.4851, 0.8762, 0.6874], ["O", 0.3683, 0.1906, 0.7495], ["Be", 0.5577, 0.907, 0.8507], ["In", 0.4969, 0.3101, 0.9351], ["Be", 0.9875, 0.7407, 0.9453], ["O", 0.5219, 0.9091, 0.8139], ["O", 0.174, 0.0432, 0.914], ["O", 0.9629, 0.9987, 0.6508], ["O", 0.057, 0.4031, 0.7855], ["Be", 0.6764, 0.0912, 0.9476], ["In", 0.191, 0.192, 0.6762], ["O", 0.4156, 0.6733, 0.645], ["In", 0.3024, 0.7273, 0.8188], ["Be", 0.503, 0.7154, 0.7747], ["Be", 0.5369, 0.793, 0.6659], ["Be", 0.1303, 0.6159, 0.7375], ["Be", 0.8042, 0.5017, 0.6577], ["O", 0.3442, 0.1737, 0.6503], ["O", 0.283, 0.3797, 0.7012], ["O", 0.8129, 0.0093, 0.6943], ["Be", 0.4323, 0.417, 0.7105], ["O", 0.8292, 0.4031, 0.8078], ["O", 0.5135, 0.5115, 0.7365], ["O", 0.8456, 0.1195, 0.7455], ["O", 0.9831, 0.664, 0.9157], ["O", 0.1352, 0.8143, 0.9591], ["O", 0.0821, 0.102, 0.8464], ["Be", 0.1732, 0.0632, 0.9468], ["O", 0.5015, 0.4884, 0.9593], ["O", 0.8372, 0.6221, 0.7849], ["O", 0.3325, 0.8199, 0.9127], ["O", 0.658, 0.3676, 0.6465], ["O", 0.106, 0.8931, 0.7512], ["O", 0.9977, 0.5001, 0.9587], ["Be", 0.5016, 0.1531, 0.8675], ["Be", 0.4553, 0.9964, 0.8043], ["Be", 0.445, 0.5679, 0.6623], ["O", 0.0167, 0.0913, 0.7847], ["O", 0.2009, 0.8223, 0.6488], ["O", 0.847, 0.4951, 0.6898], ["Be", 0.7451, 0.4566, 0.7879], ["O", 0.2036, 0.5231, 0.7383], ["O", 0.0632, 0.0965, 0.7122], ["In", 0.3272, 0.4802, 0.9358], ["O", 0.1277, 0.2991, 0.6468], ["In", 0.8869, 0.9209, 0.8598], ["O", 0.6748, 0.037, 0.9166], ["O", 0.0285, 0.7993, 0.6997], ["In", 0.9453, 0.6482, 0.8236], ["O", 0.8445, 0.682, 0.9601], ["O", 0.5956, 0.4415, 0.8014], ["O", 0.7638, 0.7284, 0.7199], ["O", 0.4707, 0.461, 0.6465], ["O", 0.8157, 0.1597, 0.6474], ["O", 0.978, 0.5537, 0.7431], ["In", 0.829, 0.438, 0.9299], ["O", 0.5018, 0.6568, 0.9111], ["O", 0.0285, 0.0222, 0.9608], ["In", 0.2056, 0.014, 0.8269], ["In", 0.9883, 0.3503, 0.6668], ["In", 0.3956, 0.577, 0.8709], ["O", 0.7686, 0.0531, 0.7994], ["In", 0.2146, 0.2018, 0.8818], ["O", 0.675, 0.4888, 0.9133], ["Be", 0.2201, 0.4834, 0.7716], ["O", 0.2956, 0.91, 0.8069], ["O", 0.5311, 0.0025, 0.9617], ["O", 0.8247, 0.304, 0.8974], ["Be", 0.6734, 0.1459, 0.8951], ["In", 0.0272, 0.3582, 0.8786], ["O", 0.0015, 0.2989, 0.7096], ["O", 0.3316, 0.0711, 0.8651], ["In", 0.068, 0.6566, 0.6791], ["O", 0.3777, 0.3607, 0.9049], ["Be", 0.9357, 0.1268, 0.7148], ["Be", 0.6649, 0.8954, 0.812], ["In", 0.1491, 0.1, 0.7527], ["In", 0.5112, 0.8369, 0.9324], ["In", 0.9752, 0.159, 0.9399], ["Be", 0.9905, 0.4321, 0.8136], ["O", 0.1884, 0.5096, 0.9053], ["O", 0.8349, 0.6592, 0.6492], ["O", 0.5709, 0.2863, 0.848], ["O", 0.3397, 0.221, 0.8119], ["Be", 0.5019, 0.2744, 0.8176], ["O", 0.2972, 0.0153, 0.7081], ["In", 0.6404, 0.4694, 0.8689], ["In", 0.6429, 0.9964, 0.7211], ["In", 0.6739, 0.3493, 0.7108], ["O", 0.5036, 0.3475, 0.6933]]}, "definitions": "The barrier for holes is the channel's valence edge less the insulator's, and that for electrons is the insulator's conduction edge less the channel's. By our own rule, the glass's valence edge passes over one filled level for every 20 anions, which in oxides usually puts it 0.2 to 0.7 eV under the highest, and with nitrogen can put it further. Its conduction edge passes over up to as many empty levels that are spread over fewer than ten atoms.", "run_times": ["r²SCAN and HSE06 on the channel's crystal (4 atoms): 11 s on 16 vCPUs (Intel Xeon).", "melt, quench and vibrations of the glass with PET-MAD, 6 runs (126 atoms): 3,233 to 3,414 s each on 4 vCPUs (AMD EPYC).", "r²SCAN relaxation of the glass in the DFT code, 6 runs (126 atoms): 180 to 703 s each on 16 vCPUs (AMD EPYC, Intel Xeon).", "levels of the glass in the DFT code, once with HSE06 and twice with dielectric-dependent PBE0, 6 runs (126 atoms): 231 to 621 s each on 16 vCPUs (AMD EPYC, Intel Xeon).", "melt and quench of the insulator on the channel with PET-MAD, 10 runs (312 atoms): 873 to 2,025 s each on 16 vCPUs (AMD EPYC, Intel Xeon).", "r²SCAN relaxation of the stack in the DFT code, 10 runs (402 atoms): 363 to 911 s each on 16 vCPUs (AMD EPYC, Intel Xeon)."]}